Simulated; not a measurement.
{"formula": "Ti4V2In3N3", "space_group": "C2/c", "property": "orbital make-up of the electronic states", "method": {"name": "r²SCAN, with Löwdin's projections of the states", "program": "our DFT code", "known_error": "In our tests on 61 crystals, our DFT code and VASP agreed within 0.05 eV on a centre and 1 point on a share nine times in ten, but another choice of orbitals often changes a share by 10 to 60% of itself, and typically moves a centre by 0.1 eV, or by 0.3 for an early metal's d and 0.7 for a metal's p."}, "notes": ["Our DFT code projects the states on free atoms' orbitals, made orthogonal by Löwdin's method, and our own script averages over energy, so counts and shares are approximate.", "A shell's centre is the mean energy of the middle 80% of its filled states, over all its element's atoms, and its marks are the means around their 10% and 90% points. Its count includes its share of the bonds, so a formally empty shell has one too.", "What a shell has below the lowest energy that is counted, as in the 2s bands of N, O and F, is left out, so its count can be short.", "Energies are from the Fermi level, and states are counted down to −12 eV, or −17 for In 5s. A shell may have gaps between its marks, so its centre is a mean and needn't be a level. Weight in a distant band can pull a mark far out, and the centre too.", "Densities of states are of both spins, and are converged to about 5%, except beside narrow peaks and in dips. Those at the Fermi level are averaged over about 0.1 eV, so beside a steep edge they take in its tail.", "The rest of the states lies in shells that aren't named, such as most elements' outer s, or in no orbital, as between the atoms. Most metals' empty p shells aren't projected on, so their neighbours' counts and shares take in part of that weight.", "These states are calculated without spin–orbit coupling, which would split In 5p.", "The remaining notes are on the crystal's structure and ground state.", "r²SCAN can give a metal moments that are too large, or that the real one lacks, and can choose the wrong order."], "structure": {"cell": {"a": 9.172, "b": 5.291, "c": 14.15, "beta": 102.49}, "sites": [["Ti", "8f", 0.1098, 0.0864, 0.0792], ["Ti", "8f", 0.2251, 0.0807, 0.4207], ["V", "8f", 0.0554, 0.4183, 0.9227], ["In", "4e", 0, 0.909, 0.25], ["In", "8f", 0.1634, 0.4191, 0.2505], ["N", "4c", 0.25, 0.25, 0], ["N", "8f", 0.0843, 0.2485, 0.4998]], "relaxed_in": "r²SCAN", "starting_structure": "a calculated one from the Open Quantum Materials Database"}, "values": {"filled_shells": {"Ti 3d": {"electrons_per_atom": 2.7, "centre_eV": -2.64, "lower_mark_eV": -6.2, "upper_mark_eV": -0.4}, "V 3d": {"electrons_per_atom": 3.8, "centre_eV": -2.16, "lower_mark_eV": -5.9, "upper_mark_eV": -0.4}, "In 5s": {"electrons_per_atom": 1.1, "centre_eV": -6.1, "lower_mark_eV": -9.4, "upper_mark_eV": -2.4}, "In 5p": {"electrons_per_atom": 2.3, "centre_eV": -3.45, "lower_mark_eV": -7.7, "upper_mark_eV": -1.4}, "N 2p": {"electrons_per_atom": 4.1, "centre_eV": -5.82, "lower_mark_eV": -7.0, "upper_mark_eV": -4.9}}, "states_at_the_fermi_level_per_eV_per_atom": 0.51, "mean_states_per_eV_per_atom_in_ranges_from_the_fermi_level": {"−1.5 to 0 eV": 0.45, "−0.3 to 0 eV": 0.51, "0 to 0.3 eV": 0.53, "0 to 1.5 eV": 0.77}, "shares_at_the_fermi_level_percent": {"Ti 3d": 54, "V 3d": 33, "In 5p": 6, "N 2p": 2, "In 5s": 1, "the rest": 4}, "states_at_the_fermi_level_per_eV_per_atom_of_its_element": {"Ti 3d": 0.81, "V 3d": 1.0, "In 5s": 0.016, "In 5p": 0.13, "N 2p": 0.046}}, "ground_state": {"method": "r²SCAN", "program": "our DFT code", "energy_above_hull_meV_per_atom": 50, "magnetic_order": "antiferromagnetic"}, "notes_on_the_results": {"notes": ["Within 1.5 eV of the Fermi level the density of states, per eV and atom and averaged over about 0.1 eV, is highest (0.96) at +0.90 eV. Within 1.5 eV of the Fermi level it is lowest (0.33) at −1.00 eV."]}, "run_times": {"this_property": ["Our DFT code, r²SCAN single point with density of states (48 atoms, 84 k-points, 520-point k-mesh for the density of states, spin-polarised): 22 min on 16 vCPUs (Intel Xeon)."]}}